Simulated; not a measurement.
{"formula": "NaBeB3O6", "space_group": "Pna2_1", "property": "refractive index and optical absorption", "method": {"name": "r²SCAN by independent particles, moved to HSE06's gap, without excitons, local fields, phonons or spin–orbit coupling", "program": "dft", "known_error": "In our tests on 54 crystals with direct gaps over 1.2 eV, it missed the refractive index measured below the gap by 3% on average, while Abbe numbers were about a quarter too high, and absorption near the edge was often only half the measured."}, "notes": ["The onsets share the error of HSE06's gap. In our tests on 19 crystals other than halides to which it gave over 6 eV, HSE06 missed the measured gap, mostly an edge of absorption, by 0.65 eV on average, and was usually too narrow.", "The remaining notes are on the crystal's structure and ground state.", "The gap in r²SCAN is typically 20 to 30% too narrow, by our tests."], "structure": {"cell": {"a": 9.2, "b": 11.881, "c": 4.335}, "sites": [["Na", "4a", 0.1744, 0.1121, 0], ["Be", "4a", 0.0911, 0.5436, 0.0622], ["B", "4a", 0.0683, 0.7574, 0.1091], ["B", "4a", 0.083, 0.3356, 0.2274], ["B", "4a", 0.2222, 0.8976, 0.3869], ["O", "4a", 0.029, 0.2392, 0.3617], ["O", "4a", 0.0382, 0.4409, 0.2978], ["O", "4a", 0.1039, 0.8651, 0.2105], ["O", "4a", 0.1134, 0.6612, 0.2321], ["O", "4a", 0.1948, 0.3131, 0.0238], ["O", "4a", 0.2442, 0.506, 0.9164]], "relaxed_in": "r²SCAN", "starting_structure": "a measured one from the Crystallography Open Database"}, "values": {"refractive_index_at_long_wavelengths": 1.53, "electronic_permittivity": 2.33, "refractive_index_at_589_nm": 1.54, "refractive_index_at_589_nm_by_polarisation": {"along a": 1.52, "along b": 1.58, "along c": 1.51}, "birefringence_at_long_wavelengths": 0.068, "birefringence_at_589_nm": 0.07, "abbe_number": 76, "onset_of_direct_absorption_at_1_per_μm_eV": 7.36, "onset_above_band_gap_eV": 0.18, "onset_of_direct_absorption_at_10_per_μm_eV": 8.56, "direct_absorption_at_589_nm_per_μm": 0, "efficiency_of_an_ideal_solar_cell_0.5_μm_thick_by_direct_absorption_percent": 0.0}, "ground_state": {"method": "r²SCAN", "program": "dft", "energy_above_hull_meV_per_atom": 9, "magnetic_order": "none"}, "notes_on_the_results": {"notes": ["Every transition is moved up by 1.13 eV, which makes the least direct gap 7.20 eV, as in HSE06. That is also its band gap, to within 0.02 eV.", "The transition across r²SCAN's least direct gap, at Γ, is weak: its Kane energy 2|p|²/m is 0.50 eV, as a mean over polarisations (0.00 along a, 0.00 along b and 1.5 along c). The first transition at that point whose mean Kane energy is 1 eV or more lies 1.43 eV higher.", "Some polarisation reaches 1 per μm at 7.25 eV, and at 7.50 eV all of them do, a spread of 0.26 eV. By axis, it is first reached at 7.35 eV along a, 7.50 eV along b and 7.25 eV along c.", "Up to 14 eV, the mean ε₂, smoothed, has a peak of 2.4 at 9.6 eV."]}, "run_times": {"this_property": ["HSE06 single point with band energies (44 atoms, 12 k-points, bands at 5 k-points): 68 s on 16 vCPUs (AMD EPYC).", "r²SCAN single point with independent-particle optics, 2 runs (44 atoms, 40 k-points): 24 s (1 k-point for the optics, 80 empty bands) and 4.7 min (119 empty bands) on 16 vCPUs (AMD EPYC).", "Together these used 99 vCPU-minutes."]}}